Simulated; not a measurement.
{"formula": "Ni8GeSi7", "space_group": "P-1", "property": "phonon spectrum", "method": {"name": "harmonic phonons by finite displacements in r²SCAN", "program": "The DFT code for the forces and phonopy 4.13 for the interpolation, with our own scripts for the force constants and sums", "known_error": "In our tests on crystals that r²SCAN makes metals without moments, the entropy at 298 K was typically 2% from the measured one and at worst 13% too low (13 crystals), the highest optical frequency at Γ, without any longitudinal shift, typically 4% and at worst 14% (14), and the zone's boundary wasn't tested."}, "notes": ["The force constants are from frozen waves at 8 distinct wavevectors, on a superlattice that is at least 15 Å across.", "The electrons are smeared by 0.15 eV, which weakens any anomaly that comes from the Fermi surface.", "The sums over the modes are given whether or not the crystal survives to each temperature, and leave out anharmonicity, thermal expansion and the electrons' part.", "The k-points can move a metal's low modes far: in our tests a denser mesh raised one by half in one metal, and made a large imaginary one real in another.", "An instability that the Fermi surface causes between the calculated wavevectors could be missed, as could a weak one to a uniform strain.", "The Debye temperature is that of a Debye spectrum with the same mean frequency, and can lie far from the usual one, which rests on the sound waves.", "The dispersion's lines are in the reciprocal axes of the conventional cell, and run from Γ up to the wave that doubles the primitive cell. A point with * is interpolated, which is least sure for the lowest branches, and can make a real mode imaginary. Only the lowest and the highest modes are listed, and … stands for the rest.", "Wavevectors q are in the reciprocal axes of the conventional cell."], "structure": {"cell": {"a": 7.595, "b": 7.601, "c": 8.454, "alpha": 114.23, "beta": 114.23, "gamma": 94.96}, "sites": [["Ni", "2i", 0.0291, 0.3311, 0.3689], ["Ni", "2i", 0.0925, 0.2785, 0.8823], ["Ni", "2i", 0.164, 0.9787, 0.6308], ["Ni", "2i", 0.2211, 0.9097, 0.1235], ["Ni", "2i", 0.2841, 0.593, 0.8788], ["Ni", "2i", 0.343, 0.5288, 0.375], ["Ni", "2i", 0.4124, 0.2215, 0.1267], ["Ni", "2i", 0.4712, 0.161, 0.625], ["Ge", "2i", 0.0529, 0.6401, 0.3746], ["Si", "2i", 0.1126, 0.1919, 0.1249], ["Si", "2i", 0.1389, 0.0536, 0.3737], ["Si", "2i", 0.1954, 0.611, 0.1238], ["Si", "2i", 0.3077, 0.8912, 0.8758], ["Si", "2i", 0.3594, 0.4432, 0.6238], ["Si", "2i", 0.3886, 0.3074, 0.8754], ["Si", "2i", 0.447, 0.8625, 0.6262]], "relaxed_in": "r²SCAN", "starting_structure": "an ordered model of a disordered alloy, made by putting other elements into a structure from the Materials Project or the Crystallography Open Database and relaxing it with the learned potential PET-OMat"}, "values": {"has_imaginary_modes": false, "highest_frequency_cm-1": 410, "optical_frequencies_at_gamma_cm-1": [125, 129, 130, 131, 133, 136, 140, 142, 145, 147, 147, 147, 152, 153, 156, 163, 166, 168, 169, 169, 171, 171, 180, 180, 185, 185, 189, 193, 201, 203, 205, 207, 210, 214, 216, 221, 222, 223, 224, 227, 228, 229, 231, 231, 239, 242, 249, 251, 259, 271, 272, 275, 276, 280, 282, 282, 287, 288, 290, 294, 295, 298, 301, 305, 318, 328, 334, 334, 339, 346, 346, 350, 353, 355, 358, 358, 359, 372, 373, 375, 377, 377, 379, 382, 385, 389, 389, 393, 395, 397, 398, 402, 410], "frequencies_at_zone_boundary_cm-1": {"q = (0, 1/2, 1/2)": [78, 80, 89, 89, 107, 112, 137, 137, 138, 140, 140, 142, 147, 148, 150, 154, 156, 156, 158, 163, 167, 170, 171, 176, 180, 180, 183, 186, 188, 193, 195, 201, 203, 204, 206, 209, 210, 213, 216, 216, 220, 222, 227, 228, 229, 230, 236, 238, 243, 245, 248, 254, 261, 264, 269, 272, 275, 280, 286, 287, 289, 293, 295, 295, 301, 307, 311, 313, 324, 332, 334, 335, 342, 344, 347, 348, 353, 357, 363, 367, 371, 372, 374, 377, 380, 380, 384, 387, 388, 391, 392, 393, 394, 396, 403, 405], "q = (0, 1/2, 0)": [79, 80, 88, 90, 109, 111, 132, 135, 139, 140, 141, 146, 148, 148, 150, 153, 155, 157, 157, 161, 169, 171, 171, 175, 182, 183, 184, 186, 189, 189, 193, 197, 200, 204, 205, 211, 213, 213, 217, 219, 221, 223, 224, 228, 230, 230, 233, 240, 242, 244, 251, 252, 260, 264, 268, 271, 277, 279, 285, 289, 292, 292, 295, 298, 303, 303, 308, 312, 327, 332, 332, 338, 343, 345, 346, 350, 352, 356, 364, 365, 369, 373, 374, 378, 381, 381, 384, 385, 389, 391, 392, 393, 395, 397, 400, 405], "q = (1/2, 0, 1/2)": [79, 82, 86, 89, 109, 112, 132, 133, 137, 137, 143, 144, 145, 148, 151, 156, 158, 159, 159, 162, 162, 168, 177, 179, 183, 184, 186, 187, 187, 192, 195, 196, 199, 200, 203, 206, 209, 212, 214, 216, 221, 222, 227, 228, 231, 232, 233, 236, 240, 243, 246, 249, 265, 274, 274, 275, 279, 286, 286, 287, 289, 289, 295, 296, 300, 301, 311, 314, 326, 327, 334, 340, 342, 344, 346, 347, 355, 358, 363, 365, 370, 374, 374, 375, 379, 379, 385, 386, 387, 389, 390, 393, 396, 401, 402, 406], "q = (1/2, 0, 0)": [79, 82, 87, 88, 108, 113, 126, 136, 138, 142, 142, 143, 145, 148, 152, 153, 158, 158, 159, 163, 165, 166, 178, 179, 182, 184, 186, 187, 189, 191, 194, 197, 198, 202, 203, 206, 208, 210, 213, 216, 221, 222, 228, 229, 230, 232, 235, 236, 240, 243, 247, 249, 268, 271, 273, 275, 279, 282, 286, 287, 291, 292, 293, 296, 299, 301, 312, 312, 327, 328, 336, 337, 342, 344, 346, 352, 352, 356, 365, 367, 368, 372, 375, 375, 377, 379, 384, 387, 387, 391, 391, 392, 396, 399, 404, 404], "q = (1/2, 1/2, 0)": [95, 95, 96, 98, 104, 108, 119, 120, 123, 127, 136, 138, 141, 142, 144, 145, 159, 163, 166, 170, 172, 173, 178, 180, 184, 190, 190, 191, 192, 194, 198, 200, 202, 202, 207, 210, 212, 214, 216, 217, 219, 221, 226, 228, 229, 234, 237, 238, 240, 241, 244, 244, 261, 261, 267, 268, 273, 280, 280, 285, 292, 293, 293, 299, 302, 306, 310, 319, 321, 327, 336, 338, 346, 349, 349, 350, 351, 357, 359, 360, 372, 375, 377, 378, 379, 383, 386, 389, 390, 391, 392, 394, 395, 398, 405, 409], "q = (0, 0, 1/2)": [97, 98, 105, 108, 121, 123, 129, 133, 136, 137, 139, 139, 141, 141, 144, 147, 149, 152, 154, 155, 155, 158, 167, 169, 178, 179, 182, 183, 185, 187, 192, 193, 200, 200, 204, 206, 206, 208, 212, 218, 222, 224, 228, 228, 232, 233, 235, 236, 240, 243, 248, 252, 267, 268, 273, 277, 277, 282, 285, 290, 294, 295, 295, 296, 301, 309, 313, 316, 316, 328, 334, 335, 340, 345, 349, 352, 357, 361, 362, 362, 367, 368, 374, 378, 378, 382, 384, 385, 387, 389, 391, 391, 394, 398, 400, 406], "q = (1/2, 1/2, 1/2)": [101, 102, 104, 107, 124, 125, 125, 126, 128, 131, 133, 135, 138, 142, 145, 146, 165, 166, 170, 173, 173, 175, 175, 178, 183, 183, 185, 187, 194, 198, 198, 200, 202, 206, 206, 211, 212, 214, 215, 216, 217, 218, 221, 223, 227, 227, 231, 232, 239, 240, 248, 254, 259, 261, 274, 274, 279, 280, 285, 285, 287, 289, 293, 295, 299, 304, 314, 314, 315, 327, 332, 336, 339, 339, 349, 356, 363, 363, 364, 366, 370, 374, 375, 376, 378, 379, 383, 385, 386, 389, 390, 394, 398, 401, 404, 404]}, "dispersion_cm-1": {"(ζ, 0, 0)": {"ζ = 0": [0, 0, 0, 125, 129, 130, 131, 133, 136, 141, 142, 145, 147, 147, 147, 152, 153, 156, "…", 395, 397, 398, 402, 410], "ζ = 1/4*": [43, 47, 90, 112, 114, 118, 127, 130, 133, 138, 140, 142, 143, 148, 152, "…", 394, 396, 400, 403, 406], "ζ = 1/2": [79, 82, 87, 88, 108, 113, 126, 136, 138, 142, 142, 143, 145, 148, 152, "…", 392, 396, 399, 404, 404]}, "(0, ζ, 0)": {"ζ = 0": [0, 0, 0, 125, 129, 130, 131, 133, 136, 141, 142, 145, 147, 147, 147, 152, 153, 156, "…", 395, 397, 398, 402, 410], "ζ = 1/4*": [42, 47, 90, 110, 115, 121, 128, 131, 132, 138, 141, 142, 144, 146, 150, "…", 394, 395, 398, 402, 407], "ζ = 1/2": [79, 80, 88, 90, 109, 111, 132, 135, 139, 140, 141, 146, 148, 148, 150, "…", 393, 395, 397, 400, 405]}, "(0, 0, ζ)": {"ζ = 0": [0, 0, 0, 125, 129, 130, 131, 133, 136, 141, 142, 145, 147, 147, 147, 152, 153, 156, "…", 395, 397, 398, 402, 410], "ζ = 1/4*": [53, 54, 74, 122, 125, 129, 133, 135, 137, 140, 141, 143, 144, 146, 148, "…", 393, 394, 398, 403, 406], "ζ = 1/2": [97, 98, 105, 108, 121, 123, 129, 133, 136, 137, 139, 139, 141, 141, 144, "…", 391, 394, 398, 400, 406]}}, "density_of_states": {"bin_width_cm-1": 25, "percent_of_modes": [0, 0, 1, 2, 4, 9, 8, 10, 11, 8, 5, 9, 4, 7, 8, 12, 2]}, "mean_frequency_cm-1": 252, "mean_frequency_by_element_cm-1": {"Ni": 210, "Ge": 192, "Si": 309}, "debye_temperature_of_the_mean_frequency_K": 484, "widest_gap_cm-1": 0, "zero_point_energy_meV_per_atom": 47.0, "vibrational_free_energy_meV_per_atom": {"50 K": 47, "100 K": 45, "200 K": 35, "298 K": 15, "600 K": -87, "1000 K": -280}, "vibrational_entropy_J_per_K_mol_atoms": {"50 K": 0.9, "100 K": 5.2, "200 K": 15.4, "298 K": 23.6, "600 K": 39.8, "1000 K": 52.3}, "isochoric_heat_capacity_J_per_K_mol_atoms": {"50 K": 2.8, "100 K": 10.2, "200 K": 18.8, "298 K": 21.8, "600 K": 24.1, "1000 K": 24.6}, "isochoric_specific_heat_at_298_K_J_per_g_K": 0.473, "mean_on_site_force_constant_N_per_m": {"Ni": 172, "Ge": 177, "Si": 169}, "rms_displacement_along_one_axis_at_298_K_Å": {"Ni": 0.067, "Ge": 0.067, "Si": 0.07}, "rms_displacement_along_one_axis_at_0_K_Å": {"Ni": 0.04, "Ge": 0.038, "Si": 0.047}, "rms_displacement_by_axis_at_298_K_Å": {"Ni": {"a": 0.064, "b": 0.064, "c": 0.07}, "Ge": {"a": 0.071, "b": 0.065, "c": 0.067}, "Si": {"a": 0.07, "b": 0.071, "c": 0.069}}}, "ground_state": {"method": "r²SCAN", "program": "dft", "energy_above_hull_meV_per_atom": 12, "magnetic_order": "none"}, "notes_on_the_results": {"notes": ["The zone's boundary is listed only where a wave doubles the cell. The softest mode there has 63% of its kinetic energy on Ni, 24% on Si and 14% on Ge.", "The spectrum has no gap wider than 6 cm⁻¹."]}, "run_times": {"this_property": ["r²SCAN single point, 433 runs: from 74 s (32 atoms, 192 k-points) to 6.7 min (64 atoms, 96 k-points) on 16 vCPUs (AMD EPYC), summing to 23 h.", "phonopy, phonon spectrum and thermal properties from given force constants (32 atoms): 4 s on 4 vCPUs (AMD EPYC).", "phonopy, phonon density of states from given force constants (32 atoms): 2 s on 4 vCPUs (AMD EPYC).", "phonopy, phonon dispersion from given force constants (32 atoms): 1 s on 4 vCPUs (AMD EPYC).", "Together these used 373 vCPU-hours."]}}